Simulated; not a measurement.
{"formula": "ScGaAl2", "space_group": "P4/mmm", "property": "orbital make-up of the electronic states", "method": {"name": "r²SCAN, with Löwdin's projections of the states", "program": "our DFT code", "known_error": "In our tests on 61 crystals, our DFT code and VASP agreed within 0.05 eV on a centre and 1 point on a share nine times in ten, but another choice of orbitals often changes a share by 10 to 60% of itself, and typically moves a centre by 0.1 eV, or by 0.3 for an early metal's d and 0.7 for a metal's p."}, "notes": ["Our DFT code projects the states on free atoms' orbitals, made orthogonal by Löwdin's method, and our own script averages over energy, so counts and shares are approximate.", "A shell's centre is the mean energy of the middle 80% of its filled states, over all its element's atoms, and its marks are the means around their 10% and 90% points. Its count includes its share of the bonds, so a formally empty shell has one too.", "Energies are from the Fermi level, and states are counted down to −17 eV. A shell may have gaps between its marks, so its centre is a mean and needn't be a level. Weight in a distant band can pull a mark far out, and the centre too.", "Densities of states are of both spins, and are converged to about 5%, except beside narrow peaks and in dips. Those at the Fermi level are averaged over about 0.1 eV, so beside a steep edge they take in its tail.", "The rest of the states lies in shells that aren't named, such as most elements' outer s, or in no orbital, as between the atoms. Most metals' empty p shells aren't projected on, so their neighbours' counts and shares take in part of that weight.", "The d shell of Sc is wide enough to take in part of the neighbours' states, so its weight in the filled states and at the Fermi level can be too high."], "values": {"filled_shells": {"Sc 3d": {"electrons_per_atom": 2.2, "centre_eV": -2.24, "lower_mark_eV": -5.7, "upper_mark_eV": -0.4}, "Ga 4s": {"electrons_per_atom": 1.1, "centre_eV": -6.92, "lower_mark_eV": -9.8, "upper_mark_eV": -2.9}, "Ga 4p": {"electrons_per_atom": 2.3, "centre_eV": -3.68, "lower_mark_eV": -7.7, "upper_mark_eV": -1.1}, "Al 3p": {"electrons_per_atom": 2.1, "centre_eV": -3.88, "lower_mark_eV": -8.4, "upper_mark_eV": -1.1}}, "states_at_the_fermi_level_per_eV_per_atom": 0.3, "mean_states_per_eV_per_atom_in_ranges_from_the_fermi_level": {"−1.5 to 0 eV": 0.32, "−0.3 to 0 eV": 0.31, "0 to 0.3 eV": 0.3, "0 to 1.5 eV": 0.44}, "shares_at_the_fermi_level_percent": {"Sc 3d": 43, "Al 3p": 29, "Ga 4p": 14, "Ga 4s": 3, "the rest": 12}, "states_at_the_fermi_level_per_eV_per_atom_of_its_element": {"Sc 3d": 0.52, "Ga 4s": 0.037, "Ga 4p": 0.17, "Al 3p": 0.17}}, "structure": {"cell": {"a": 4.065, "c": 4.072}, "sites": [["Sc", "1a", 0, 0, 0], ["Ga", "1c", 0.5, 0.5, 0], ["Al", "2e", 0, 0.5, 0.5]], "relaxed_in": "r²SCAN", "starting_structure": "a calculated one from the Alexandria database"}, "ground_state": {"method": "r²SCAN", "program": "our DFT code", "energy_above_hull_meV_per_atom": 0, "magnetic_order": "none"}, "notes_on_the_results": {"notes": ["Within 1.5 eV of the Fermi level the density of states, per eV and atom and averaged over about 0.1 eV, is highest (0.69) at +1.00 eV. Within 1.5 eV of the Fermi level it is lowest (0.28) at −0.85 eV."]}, "run_times": {"this_property": ["Our DFT code, r²SCAN single point with density of states (4 atoms, 9×9×9 k-mesh, 16×16×16 k-mesh for the density of states): 13 s on 4 vCPUs (AMD EPYC)."]}}